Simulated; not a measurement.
{"formula": "Sr2PdZrO6", "space_group": "P2_1/c", "property": "electric field gradients and quadrupole couplings", "method": {"name": "r²SCAN", "program": "dft", "known_error": "In our tests on 74 crystals, 83 quadrupole couplings of various elements lay typically 10% from the measured ones, and within 25% four times in five, though small ones can be far off."}, "notes": ["The gradients are for atoms at rest. Vzz is the tensor's principal value of largest size. A coupling is the size of eQVzz/h, for the isotope's tabulated quadrupole moment Q (Stone, IAEA, INDC(NDS)-0833, 2021). A site's number counts its element's sites in the structure's order.", "The remaining notes are on the crystal's structure and ground state.", "In our tests on compounds of Rh, Ir, Pd, Pt or Au with oxygen or a halogen, the gap in r²SCAN was typically 30 to 50% narrower than HSE06's, which may itself be too wide."], "structure": {"cell": {"a": 5.691, "b": 5.667, "c": 9.826, "beta": 125.28}, "sites": [["Sr", "4e", 0.2454, 0.0191, 0.7489], ["Pd", "2a", 0, 0, 0], ["Zr", "2d", 0.5, 0, 0.5], ["O", "4e", 0.1907, 0.2287, 0.4712], ["O", "4e", 0.2407, 0.7202, 0.4704], ["O", "4e", 0.3012, 0.0067, 0.2453]], "relaxed_in": "r²SCAN", "starting_structure": "a calculated one from the Alexandria database"}, "values": {"sites": {"Sr": {"Vzz_1e21_V_per_m2": -3.72, "asymmetry": 0.69, "isotope": "87Sr", "quadrupole_coupling_size_MHz": 27.5, "highest_NQR_line_MHz": 4.39}, "Pd": {"Vzz_1e21_V_per_m2": null}, "Zr": {"Vzz_1e21_V_per_m2": 0.57, "asymmetry": 0.64, "isotope": "91Zr", "quadrupole_coupling_size_MHz": 2.41, "highest_NQR_line_MHz": 0.676}, "O1": {"Vzz_1e21_V_per_m2": 10.9, "asymmetry": 0.1, "Vzz_axis": "towards a neighbouring Pd", "isotope": "17O", "quadrupole_coupling_size_MHz": 6.76, "highest_NQR_line_MHz": 2.02}, "O2": {"Vzz_1e21_V_per_m2": 10.9, "asymmetry": 0.1, "Vzz_axis": "towards a neighbouring Pd", "isotope": "17O", "quadrupole_coupling_size_MHz": 6.77, "highest_NQR_line_MHz": 2.03}, "O3": {"Vzz_1e21_V_per_m2": 10.9, "asymmetry": 0.09, "Vzz_axis": "towards a neighbouring Pd", "isotope": "17O", "quadrupole_coupling_size_MHz": 6.77, "highest_NQR_line_MHz": 2.03}}}, "ground_state": {"method": "r²SCAN", "program": "dft", "energy_above_hull_meV_per_atom": 0, "magnetic_order": "none"}, "notes_on_the_results": {"notes": ["In 10²¹ V/m², Vzz comes out as −0.24 (asymmetry 0.61) at Pd. That isn't given as a value, since it's what is left of large parts that cancel, on which our codes have disagreed.", "By Löwdin's projections, O1's p orbital along the axis of Vzz holds 1.47 electrons, and the two across it 1.75 each on average; O2's p orbital along the axis of Vzz holds 1.47 electrons, and the two across it 1.75 each on average; O3's p orbital along the axis of Vzz holds 1.47 electrons, and the two across it 1.75 each on average. These counts move charge from anions to cations, so they compare only between sites with like neighbours, and to about 0.03 electron. In our tests such counts followed large changes of a gradient, but not always those of about 10%."]}, "run_times": {"this_property": ["r²SCAN single point with electric field gradients (20 atoms, 150 k-points): 9 s on 16 vCPUs (AMD EPYC).", "r²SCAN single point (20 atoms, 150 k-points): 13 s on 16 vCPUs (AMD EPYC).", "Together these used 5.9 vCPU-minutes."]}}